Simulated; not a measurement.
{"material": "amorphous Si₆₅Sr₃₅ oxynitride with 36% N", "family": "silicate glasses and oxynitrides", "design": {"base": "Si", "second": "Sr", "second_percent": 35, "third": null, "third_percent": 0, "fourth": null, "fourth_percent": 0, "nitrogen": 36}, "nominal_atomic_percent": {"N": 20.99, "O": 37.31, "Si": 27.1, "Sr": 14.59}, "method": "One cell of this glass, which learned potentials quenched from the melt and DFT then relaxed. One cell's values scatter about the glass's. Springs kept the hot anions from pairing. So fast a quench leaves more disorder than a real glass has, and the composition may really crystallise or unmix. VASP then calculated the cells in r²SCAN+rVV10 at one k-point, without spin. A cell counts as relaxed if no force is over 0.15 eV/Å. A learned potential proposes how the ions follow a strain or a field, and directions in which it slides are pinned. That can leave one cell's modulus a fifth too high. The moduli are Voigt's averages, an upper bound. Neighbours are counted within 1.32 times the cation's usual distance to its three nearest anions, and their means are over the cations. The mean bond length averages each kind of bond's median. The formation energy is from the elements' crystals and molecules, whose runs had their own cutoff and k-meshes, with no correction. The electrons' responses are plain r²SCAN's. The spectrum is of independent electrons on a finer mesh, with the empty bands raised by HSE06's shift. Tauc's line is fitted where α is 30,000 to 200,000 per cm, and no gap is given where it ends well below the cells' lowest transitions. The index is at 633 nm, from ε∞ in a finite field, with that spectrum's dispersion.", "check_against_measurements": {"summary": "Against measurements on dense films and bulk glasses of oxides and oxynitrides, this method's mean error, and its root-mean-square error in a change, were: density 1% low and 5% (45 cases); Young's modulus 18% low and 21% (29 cases); index 1% high and 3% (34 cases); dielectric constant κ 3% low and 37% (76 cases); Tauc gap 13% low and 23% (31 cases, and 1 with no value). Over amorphous materials of all sorts, they were 1% high and 2% for 50 bond lengths, and 1% high and 13% for 53 coordination numbers. No formation energy or thermal conductivity was compared.", "properties": {"density": {"bar": "met", "least_change_taken_as_resolved": "12%"}, "Young's modulus": {"bar": "missed, with an error in a change of 21% (23% among films), against a bar of 11% and 64% for predicting no change", "least_change_taken_as_resolved": "26%"}, "refractive index": {"bar": "missed, with an error in a change of 4.1% among films, against a bar of 3.5% and 19% for predicting no change", "least_change_taken_as_resolved": "7%"}, "dielectric constant κ": {"bar": "missed, with an error in a change of 37% (45% among films), against a bar of 15% and 90% for predicting no change", "least_change_taken_as_resolved": "45%"}, "Tauc gap": {"bar": "missed, with an error in a change of 23%, against a bar of 9% and 39% for predicting no change", "least_change_taken_as_resolved": "26%"}, "mean bond length": {"bar": "missed, with an error in a change of 2.7% among films, against a bar of 2% and 22% for predicting no change", "least_change_taken_as_resolved": "4%"}, "mean coordination number": {"bar": "missed, with an error in a change of 13% (15% among films), against a bar of 10% and 69% for predicting no change", "least_change_taken_as_resolved": "17%"}}}, "atoms_in_the_cell": {"N": 22, "O": 38, "Si": 28, "Sr": 15}, "density_g_per_cm3": 3.418, "youngs_modulus_gpa": 89.743, "mean_coordination": 5.023, "mean_bond_length_angstrom": 2.142, "formation_energy_ev_per_atom": -2.388, "bulk_modulus_gpa": 70.503, "shear_modulus_gpa": 34.842, "failures": [], "structure_from_the_learned_potential": {"cubic_cell_side_angstrom": 11.412, "positions_angstrom": {"N": [[9.093, 1.077, 2.277], [8.508, 8.863, 9.743], [6.35, 11.293, 2.664], [10.21, 10.601, 8.163], [1.2, 4.291, 7.345], [3.019, 8.825, 3.844], [0.225, 6.361, 6.542], [1.355, 4.58, 0.726], [2.473, 3.019, 2.767], [2.538, 10.761, 1.676], [0.812, 5.92, 9.574], [5.448, 1.678, 9.597], [1.068, 10.814, 4.169], [0.398, 3.26, 9.621], [9.782, 10.64, 0.046], [3.205, 9.916, 6.58], [4.906, 6.782, 3.451], [3.826, 7.128, 6.043], [5.019, 8.957, 1.8], [10.114, 4.547, 11.037], [4.107, 4.415, 4.752], [9.644, 8.424, 7.039]], "O": [[2.305, 8.173, 9.302], [7.771, 6.239, 10.051], [10.354, 9.99, 2.633], [5.308, 11.051, 0.111], [10.792, 4.061, 5.084], [11.106, 8.355, 9.553], [5.743, 0.606, 5.416], [3.95, 3.729, 0.641], [1.716, 3.044, 5.245], [3.177, 3.035, 8.603], [2.256, 1.828, 0.432], [8.615, 4.619, 3.58], [7.422, 11.313, 9.952], [10.887, 8.299, 4.609], [6.448, 7.641, 8.198], [1.1, 7.73, 0.276], [10.017, 4.925, 8.282], [8.083, 6.728, 1.299], [1.518, 11.041, 10.609], [3.755, 6.31, 11.243], [6.119, 5.205, 0.496], [7.462, 9.767, 0.724], [8.386, 3.718, 6.094], [6.976, 1.506, 0.566], [4.948, 4.502, 9.687], [6.737, 2.494, 2.829], [5.684, 3.281, 7.514], [7.865, 10.656, 6.732], [10.066, 10.662, 5.275], [0.131, 0.69, 1.338], [6.232, 7.81, 10.894], [6.215, 5.799, 5.566], [9.24, 6.262, 5.43], [9.044, 2.584, 9.224], [1.597, 5.269, 4.335], [1.318, 1.379, 7.835], [5.595, 9.424, 4.423], [3.84, 11.398, 3.853]], "Si": [[0.817, 4.665, 5.691], [10.034, 3.789, 9.527], [1.052, 7.529, 10.085], [0.404, 4.607, 10.796], [4.82, 3.025, 8.863], [1.53, 2.897, 8.335], [3.156, 8.595, 5.61], [9.392, 10.203, 6.697], [6.022, 10.159, 1.379], [0.149, 5.483, 8.017], [4.678, 6.017, 4.978], [11.051, 9.929, 4.178], [7.028, 6.503, 0.137], [2.348, 3.34, 1.126], [7.221, 7.747, 9.56], [9.241, 4.595, 5.053], [1.627, 0.291, 0.663], [5.468, 11.071, 4.156], [9.899, 9.004, 8.675], [8.319, 10.227, 10.813], [7.428, 1.19, 2.206], [4.654, 8.408, 3.312], [6.228, 0.788, 10.699], [2.489, 10.428, 3.317], [2.654, 3.916, 4.169], [10.076, 11.316, 1.567], [4.604, 4.979, 11.238], [10.409, 7.361, 5.926]], "Sr": [[3.33, 6.106, 8.327], [2.438, 6.451, 2.061], [8.406, 3.875, 1.32], [7.526, 1.48, 7.734], [10.119, 8.123, 0.721], [3.084, 1.011, 6.048], [0.135, 1.905, 3.666], [5.76, 9.519, 6.92], [4.415, 1.551, 1.858], [3.443, 9.123, 11.291], [10.858, 0.889, 9.86], [7.367, 5.289, 7.64], [1.45, 10.273, 8.26], [6.242, 3.272, 5.004], [7.431, 6.823, 3.688]]}}, "structure_relaxed_by_dft": {"cubic_cell_side_angstrom": 11.359, "positions_angstrom": {"N": [[9.068, 1.077, 2.255], [8.479, 8.786, 9.688], [6.339, 11.21, 2.652], [10.112, 10.594, 8.111], [1.183, 4.271, 7.305], [2.991, 8.785, 3.828], [0.242, 6.335, 6.488], [1.351, 4.576, 0.738], [2.504, 3.0, 2.745], [2.556, 10.735, 1.663], [0.831, 5.912, 9.523], [5.345, 1.598, 9.559], [1.066, 10.798, 4.144], [0.354, 3.27, 9.588], [9.758, 10.575, 0.017], [3.214, 9.913, 6.533], [4.861, 6.713, 3.467], [3.805, 7.12, 6.047], [4.998, 8.863, 1.797], [10.066, 4.608, 11.009], [4.073, 4.374, 4.823], [9.619, 8.402, 6.983]], "O": [[2.334, 8.154, 9.226], [7.733, 6.185, 10.079], [10.318, 9.935, 2.597], [5.293, 10.938, 0.108], [10.726, 4.066, 5.025], [11.087, 8.354, 9.48], [5.749, 0.638, 5.379], [3.943, 3.696, 0.598], [1.675, 3.029, 5.204], [3.143, 3.115, 8.644], [2.246, 1.827, 0.399], [8.496, 4.611, 3.587], [7.381, 11.22, 9.878], [10.86, 8.265, 4.563], [6.414, 7.5, 8.167], [1.127, 7.717, 0.264], [9.952, 4.953, 8.252], [8.032, 6.744, 1.36], [1.503, 10.981, 10.535], [3.737, 6.265, 11.099], [6.072, 5.212, 0.569], [7.461, 9.694, 0.734], [8.348, 3.687, 6.093], [6.947, 1.463, 0.541], [5.055, 4.448, 9.644], [6.688, 2.471, 2.781], [5.615, 3.182, 7.457], [7.781, 10.554, 6.655], [9.989, 10.621, 5.213], [0.138, 0.693, 1.315], [6.185, 7.801, 10.841], [6.183, 5.787, 5.607], [9.202, 6.246, 5.397], [8.917, 2.648, 9.206], [1.598, 5.257, 4.293], [1.346, 1.391, 7.813], [5.585, 9.356, 4.409], [3.842, 11.348, 3.846]], "Si": [[0.809, 4.646, 5.653], [9.948, 3.828, 9.511], [1.077, 7.52, 10.014], [0.404, 4.625, 10.754], [4.787, 2.981, 8.839], [1.51, 2.912, 8.322], [3.126, 8.571, 5.587], [9.327, 10.158, 6.638], [6.014, 10.061, 1.383], [0.15, 5.477, 7.974], [4.644, 5.979, 5.006], [11.01, 9.898, 4.14], [6.972, 6.516, 0.201], [2.347, 3.328, 1.108], [7.197, 7.673, 9.521], [9.173, 4.586, 5.041], [1.625, 0.291, 0.64], [5.469, 11.013, 4.145], [9.854, 8.982, 8.617], [8.293, 10.148, 10.752], [7.402, 1.166, 2.181], [4.622, 8.343, 3.314], [6.189, 0.736, 10.637], [2.487, 10.396, 3.304], [2.649, 3.895, 4.152], [10.036, 11.254, 1.537], [4.613, 4.947, 11.17], [10.376, 7.336, 5.881]], "Sr": [[3.355, 6.065, 8.305], [2.433, 6.442, 2.063], [8.335, 3.894, 1.325], [7.472, 1.42, 7.659], [10.094, 8.033, 0.731], [3.15, 1.078, 6.036], [0.107, 1.912, 3.624], [5.72, 9.353, 6.888], [4.398, 1.501, 1.811], [3.443, 9.093, 11.214], [10.78, 0.913, 9.814], [7.268, 5.154, 7.693], [1.441, 10.246, 8.183], [6.234, 3.262, 4.943], [7.381, 6.865, 3.735]]}}, "run_times": ["melt and quench on the learned potential PET-MAD-S 1.6 (with VASP's single points, to correct its pressure), 6 runs (96 to 103 atoms): 5,658 to 7,121 s each on 4 vCPUs (AMD EPYC).", "r²SCAN+rVV10 relaxation in VASP, 6 runs (96 to 103 atoms): 262 to 3,908 s each on 16 vCPUs (AMD EPYC, Intel Xeon).", "r²SCAN response to a field in VASP, 4 runs (96 to 103 atoms): 824 to 1,722 s each on 16 vCPUs (AMD EPYC, Intel Xeon).", "r²SCAN+rVV10 force constants in VASP, 4 runs (96 to 103 atoms): 535 to 687 s each on 16 vCPUs (AMD EPYC).", "r²SCAN+rVV10 elastic constants in VASP, 6 runs (96 to 103 atoms): 642 to 1,320 s each on 16 vCPUs (AMD EPYC, Intel Xeon).", "HSE06 levels in VASP, 4 runs (96 to 103 atoms): 128 to 265 s each on 16 vCPUs (AMD EPYC, Intel Xeon).", "r²SCAN optical spectrum in VASP, 4 runs (96 to 103 atoms): 468 to 944 s each on 16 vCPUs (AMD EPYC)."]}